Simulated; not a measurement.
{"series": "On amorphous ZrF₄, one Zr atom takes one Cl after another", "what_changes": "their number", "about": "These values are gathered from the members' own records, and the series may have further members that aren't given here. A pair of members is compared in the methods that have both. The methods disagree on it if two put it in opposite orders, each by more than any stated margin, and it's otherwise too close to tell if one is within that margin. Signs are counted likewise. A percentage is null where the mean size is within the margin. Agreement between methods doesn't show that they're right.", "quantities": [{"quantity": "the energy to take up the last ligand from its acid, in eV", "methods_and_checks": ["A model of a step in thermal atomic layer etching. Materials and reagents are varied systematically, so this pair needn't be a known or workable etch. Each value is the energy of its equation's right side less the left, so a large positive one is a very unfavourable step. What isn't in square brackets is a gas. Each gas is the one written molecule, though some would condense or form dimers, as those of Al and Ga do strongly. Plane-wave PAW DFT, with no zero-point terms. Learned potentials proposed the structures, r²SCAN+rVV10 converged them, and any other method is a single point on those. RPBE has no dispersion term, so can put a state that dispersion binds, as it does a large adsorbed molecule, far too high. This sort missed our check against the temperatures at which chlorosilanes and TiCl₄ begin to etch fluoride powders, which tests only an order. Over 17 cases, the energy of an atom's whole removal from one flat face in r²SCAN+rVV10 put 28 of 38 like pairs (74%) in the measured order, where the mark was 75% and chance gives 50%. Those cases rest on seven slabs, and no other ligand or sort of surface was tested. With two or more ligands on the atom, one search alone can miss a far lower form. "], "members": [{"member": "1", "note": "[surface] + HCl → [Zr with 1 Cl] + HF. Its own record lists a doubt.", "r²SCAN+rVV10": 0.26, "HSE06-D3(BJ)": 0.18, "rev-vdW-DF2": 0.28, "RPBE": 0.34, "ωB97M-V": 0.28}, {"member": "2", "note": "[Zr with 1 Cl] + HCl → [Zr with 2 Cl] + HF. By a learned potential, the surface with 2 Cl on its Zr atom and 2 F fewer is metastable by about 0.2 eV. Its own record lists a doubt.", "r²SCAN+rVV10": 0.62, "HSE06-D3(BJ)": 0.44, "rev-vdW-DF2": 0.57, "RPBE": 0.65, "ωB97M-V": 0.63}, {"member": "3", "note": "[Zr with 2 Cl] + HCl → [Zr with 3 Cl] + HF. By a learned potential, the surface with 3 Cl on its Zr atom and 3 F fewer is metastable by about 0.3 eV. Its own record lists a doubt.", "r²SCAN+rVV10": 0.54, "HSE06-D3(BJ)": 0.65, "rev-vdW-DF2": 0.78, "ωB97M-V": 0.54}, {"member": "4", "note": "[Zr with 3 Cl] + HCl → [Zr with 4 Cl] + HF. With 4 Cl, the Zr atom has moved 3.0 Å from its site, and is already partly removed. By a learned potential, the surface with 4 Cl on its Zr atom and 4 F fewer is metastable by about 0.3 eV. Its own record lists a doubt.", "r²SCAN+rVV10": 0.73, "HSE06-D3(BJ)": 0.38, "rev-vdW-DF2": 0.39, "ωB97M-V": 0.8}]}, {"quantity": "the energy for the atom to leave with its ligands, in eV", "methods_and_checks": ["A model of a step in thermal atomic layer etching. Materials and reagents are varied systematically, so this pair needn't be a known or workable etch. Each value is the energy of its equation's right side less the left, so a large positive one is a very unfavourable step. What isn't in square brackets is a gas. Each gas is the one written molecule, though some would condense or form dimers, as those of Al and Ga do strongly. Plane-wave PAW DFT, with no zero-point terms. Learned potentials proposed the structures, r²SCAN+rVV10 converged them, and any other method is a single point on those. RPBE has no dispersion term, so can put a state that dispersion binds, as it does a large adsorbed molecule, far too high. This sort missed our check against the temperatures at which chlorosilanes and TiCl₄ begin to etch fluoride powders, which tests only an order. Over 17 cases, the energy of an atom's whole removal from one flat face in r²SCAN+rVV10 put 28 of 38 like pairs (74%) in the measured order, where the mark was 75% and chance gives 50%. Those cases rest on seven slabs, and no other ligand or sort of surface was tested. With two or more ligands on the atom, one search alone can miss a far lower form. "], "members": [{"member": "1", "note": "[Zr with 1 Cl] → [vacancy] + ZrF₃Cl. Its own record lists a doubt.", "r²SCAN+rVV10": 2.91, "HSE06-D3(BJ)": 2.7, "rev-vdW-DF2": 2.34, "ωB97M-V": 2.91}, {"member": "2", "note": "[Zr with 2 Cl] → [vacancy] + ZrF₂Cl₂. By a learned potential, the surface with 2 Cl on its Zr atom and 2 F fewer is metastable by about 0.2 eV. Its own record lists a doubt.", "r²SCAN+rVV10": 2.49, "HSE06-D3(BJ)": 2.4, "rev-vdW-DF2": 2.0, "ωB97M-V": 2.5}, {"member": "3", "note": "[Zr with 3 Cl] → [vacancy] + ZrFCl₃. By a learned potential, the surface with 3 Cl on its Zr atom and 3 F fewer is metastable by about 0.3 eV. Its own record lists a doubt.", "r²SCAN+rVV10": 2.15, "HSE06-D3(BJ)": 1.89, "rev-vdW-DF2": 1.45, "RPBE": -0.6, "ωB97M-V": 2.19}, {"member": "4", "note": "[Zr with 4 Cl] → [vacancy] + ZrCl₄. With 4 Cl, the Zr atom has moved 3.0 Å from its site, and is already partly removed. By a learned potential, the surface with 4 Cl on its Zr atom and 4 F fewer is metastable by about 0.3 eV. Its own record lists a doubt.", "r²SCAN+rVV10": 1.61, "HSE06-D3(BJ)": 1.64, "rev-vdW-DF2": 1.27, "RPBE": 0.08, "ωB97M-V": 1.6}]}, {"quantity": "the energy of the whole removal from this site, in eV", "methods_and_checks": ["A model of a step in thermal atomic layer etching. Materials and reagents are varied systematically, so this pair needn't be a known or workable etch. Each value is the energy of its equation's right side less the left, so a large positive one is a very unfavourable step. What isn't in square brackets is a gas. Each gas is the one written molecule, though some would condense or form dimers, as those of Al and Ga do strongly. Plane-wave PAW DFT, with no zero-point terms. Learned potentials proposed the structures, r²SCAN+rVV10 converged them, and any other method is a single point on those. RPBE has no dispersion term, so can put a state that dispersion binds, as it does a large adsorbed molecule, far too high. This sort missed our check against the temperatures at which chlorosilanes and TiCl₄ begin to etch fluoride powders, which tests only an order. Over 17 cases, the energy of an atom's whole removal from one flat face in r²SCAN+rVV10 put 28 of 38 like pairs (74%) in the measured order, where the mark was 75% and chance gives 50%. Those cases rest on seven slabs, and no other ligand or sort of surface was tested. With two or more ligands on the atom, one search alone can miss a far lower form. "], "members": [{"member": "1", "note": "[surface] + HCl → [vacancy] + ZrF₃Cl + HF. Its own record lists a doubt.", "r²SCAN+rVV10": 3.17, "HSE06-D3(BJ)": 2.88, "rev-vdW-DF2": 2.62, "ωB97M-V": 3.19}, {"member": "2", "note": "[surface] + 2 HCl → [vacancy] + ZrF₂Cl₂ + 2 HF. Its own record lists a doubt.", "r²SCAN+rVV10": 3.37, "HSE06-D3(BJ)": 3.02, "rev-vdW-DF2": 2.85, "ωB97M-V": 3.41}, {"member": "3", "note": "[surface] + 3 HCl → [vacancy] + ZrFCl₃ + 3 HF. Its own record lists a doubt.", "r²SCAN+rVV10": 3.56, "HSE06-D3(BJ)": 3.16, "rev-vdW-DF2": 3.07, "ωB97M-V": 3.63}, {"member": "4", "note": "[surface] + 4 HCl → [vacancy] + ZrCl₄ + 4 HF. Its own record lists a doubt.", "r²SCAN+rVV10": 3.76, "HSE06-D3(BJ)": 3.29, "rev-vdW-DF2": 3.28, "ωB97M-V": 3.85}]}, {"quantity": "the energy to take up the last ligand from another reagent, in eV", "methods_and_checks": ["A model of a step in thermal atomic layer etching. Materials and reagents are varied systematically, so this pair needn't be a known or workable etch. Each value is the energy of its equation's right side less the left, so a large positive one is a very unfavourable step. What isn't in square brackets is a gas. Each gas is the one written molecule, though some would condense or form dimers, as those of Al and Ga do strongly. Plane-wave PAW DFT, with no zero-point terms. Learned potentials proposed the structures, r²SCAN+rVV10 converged them, and any other method is a single point on those. RPBE has no dispersion term, so can put a state that dispersion binds, as it does a large adsorbed molecule, far too high. This sort missed our check against the temperatures at which chlorosilanes and TiCl₄ begin to etch fluoride powders, which tests only an order. Over 17 cases, the energy of an atom's whole removal from one flat face in r²SCAN+rVV10 put 28 of 38 like pairs (74%) in the measured order, where the mark was 75% and chance gives 50%. Those cases rest on seven slabs, and no other ligand or sort of surface was tested. With two or more ligands on the atom, one search alone can miss a far lower form. "], "members": [{"member": "1", "note": "[surface] + SiCl₄ → [Zr with 1 Cl] + SiFCl₃. Its own record lists a doubt.", "r²SCAN+rVV10": -0.29, "HSE06-D3(BJ)": -0.25, "rev-vdW-DF2": -0.2, "RPBE": -0.12, "ωB97M-V": -0.24}, {"member": "2", "note": "[Zr with 1 Cl] + SiCl₄ → [Zr with 2 Cl] + SiFCl₃. By a learned potential, the surface with 2 Cl on its Zr atom and 2 F fewer is metastable by about 0.2 eV. Its own record lists a doubt.", "r²SCAN+rVV10": 0.08, "HSE06-D3(BJ)": 0.0, "rev-vdW-DF2": 0.09, "RPBE": 0.19, "ωB97M-V": 0.1}, {"member": "3", "note": "[Zr with 2 Cl] + SiCl₄ → [Zr with 3 Cl] + SiFCl₃. By a learned potential, the surface with 3 Cl on its Zr atom and 3 F fewer is metastable by about 0.3 eV. Its own record lists a doubt.", "r²SCAN+rVV10": -0.01, "HSE06-D3(BJ)": 0.22, "rev-vdW-DF2": 0.3, "ωB97M-V": 0.02}, {"member": "4", "note": "[Zr with 3 Cl] + SiCl₄ → [Zr with 4 Cl] + SiFCl₃. With 4 Cl, the Zr atom has moved 3.0 Å from its site, and is already partly removed. By a learned potential, the surface with 4 Cl on its Zr atom and 4 F fewer is metastable by about 0.3 eV. Its own record lists a doubt.", "r²SCAN+rVV10": 0.19, "HSE06-D3(BJ)": -0.05, "rev-vdW-DF2": -0.09, "ωB97M-V": 0.28}]}, {"quantity": "the energy of the whole removal from this site by that reagent, in eV", "methods_and_checks": ["A model of a step in thermal atomic layer etching. Materials and reagents are varied systematically, so this pair needn't be a known or workable etch. Each value is the energy of its equation's right side less the left, so a large positive one is a very unfavourable step. What isn't in square brackets is a gas. Each gas is the one written molecule, though some would condense or form dimers, as those of Al and Ga do strongly. Plane-wave PAW DFT, with no zero-point terms. Learned potentials proposed the structures, r²SCAN+rVV10 converged them, and any other method is a single point on those. RPBE has no dispersion term, so can put a state that dispersion binds, as it does a large adsorbed molecule, far too high. This sort missed our check against the temperatures at which chlorosilanes and TiCl₄ begin to etch fluoride powders, which tests only an order. Over 17 cases, the energy of an atom's whole removal from one flat face in r²SCAN+rVV10 put 28 of 38 like pairs (74%) in the measured order, where the mark was 75% and chance gives 50%. Those cases rest on seven slabs, and no other ligand or sort of surface was tested. With two or more ligands on the atom, one search alone can miss a far lower form. "], "members": [{"member": "1", "note": "[surface] + SiCl₄ → [vacancy] + ZrF₃Cl + SiFCl₃. Its own record lists a doubt.", "r²SCAN+rVV10": 2.63, "HSE06-D3(BJ)": 2.44, "rev-vdW-DF2": 2.14, "ωB97M-V": 2.67}, {"member": "2", "note": "[surface] + 2 SiCl₄ → [vacancy] + ZrF₂Cl₂ + 2 SiFCl₃. Its own record lists a doubt.", "r²SCAN+rVV10": 2.28, "HSE06-D3(BJ)": 2.16, "rev-vdW-DF2": 1.89, "ωB97M-V": 2.37}, {"member": "3", "note": "[surface] + 3 SiCl₄ → [vacancy] + ZrFCl₃ + 3 SiFCl₃. Its own record lists a doubt.", "r²SCAN+rVV10": 1.94, "HSE06-D3(BJ)": 1.86, "rev-vdW-DF2": 1.63, "ωB97M-V": 2.07}, {"member": "4", "note": "[surface] + 4 SiCl₄ → [vacancy] + ZrCl₄ + 4 SiFCl₃. Its own record lists a doubt.", "r²SCAN+rVV10": 1.59, "HSE06-D3(BJ)": 1.55, "rev-vdW-DF2": 1.36, "ωB97M-V": 1.76}]}]}